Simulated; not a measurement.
{"fragment": "cyclo[C(CH2CH3)(SiH3)CHCHCHCH]", "formula": "SiC7H12", "face": "CoSi₂(110)", "about": "Part of a network of reactions for the thermal atomic layer deposition of CoSi2 on itself. The slab was cut from the crystal at rev-vdW-DF2's lattice (a = 5.349 Å), and is 7.6 Å thick, with its lowest 60% of atoms held and Co and Si outermost. In rev-vdW-DF2 its surface energy is 16% above that of the lowest face that was tried, (111), at chemical potentials midway between those of the film's equilibria with its two neighbouring solids. In rev-vdW-DF2's tests of this slab with Cl, CO and an adatom, a finer k-mesh than the energies' moved an energy of adsorption by up to 0.03 eV (1.8%), a wider cell (where the site was the same) by 0.02 eV (1.3%), and more held layers by 0.03 eV (1.8%), where the percentages are of those energies' mean size.", "method": "Plane-wave PAW DFT. rev-vdW-DF2 made the structures and vibrations, from starts that learned potentials proposed, and r²SCAN+rVV10, optB88-vdW and RPBE are single points on those structures. optB88-vdW is close kin to rev-vdW-DF2, so their agreement shows little, and RPBE has no dispersion, so it binds large fragments too weakly. A star marks what is adsorbed. Each fragment is alone in its cell on a clean face, where a film that grows is crowded and rough. Energies are electronic, with no zero-point energy unless they say so. The slab is Co30Si60, with its lowest 54 atoms held, in a cell of 1.21 nm² by 27.5 Å, with a dipole correction. Its k-mesh is 2×2 shifted for structures and 3×3 shifted for energies, which are extrapolated from a Gaussian smearing of 0.2 eV. Each energy had a search for lower electronic states. rev-vdW-DF2's also tested for a magnet, and the other methods have spin only where it found one. Free molecules and solids were relaxed in rev-vdW-DF2 too, in cells and meshes of their own, and each method has one cutoff for them and the slab. Atoms count as bonded within 1.22 times the sum of their covalent radii plus 0.1 Å, and hollows of different stacking aren't told apart. Wavenumbers are with the slab held still, so by the reduced mass the stretch of a bond to one of its atoms is too low, by up to about half where that atom is much the lighter.", "search": "The learned potential PET-MAD relaxed 112 starts, which were made by bringing the free molecule down onto the face, so a form that lies behind a barrier isn't among them. It then tried 96 changes to the lowest. Another learned potential relaxed 144 more starts. DFT relaxed 5 of the proposed structures.", "known_errors": ["Against 9 binding energies of H, O and small molecules on Ru, Rh and Ir, derived from measurements, the mean absolute error was 0.33 eV (29% of the mean size) in rev-vdW-DF2, 0.49 (43%) in r²SCAN+rVV10, 0.33 (29%) in optB88-vdW and 0.29 (25%) in RPBE. In rev-vdW-DF2, all of them were too strong. RPBE's error is mostly that of NH₃ and two alkanes, which it binds too weakly or not at all. In rev-vdW-DF2, 7 differences between them of over 0.2 eV (0.61 on average) were 25% off, and 100% had the right sign. So rev-vdW-DF2 missed our pass mark (0.2 eV and 25%, with differences under 50% off and 85% right in sign). Trends between faces are barely tested. No measured case had a halogen, a precursor or a large ligand, or was on Mo or a compound.", "A random 75 early fragments were searched again, about three times as hard and from another seed. In rev-vdW-DF2 that found a state over 0.1 eV lower (3% of a mean formation energy) in 6 of them, by at most 0.8 eV. The larger ones among them had had about 50 to 65 starts on PET-MAD, where later ones have 112."], "first_starts_that_became_something_else_on_PET-MAD": {"cyclo[C(CH2CH3)(SiH2)CHCHCHCH]* + H*": 47}, "adsorption_energy_eV": {"reaction": "cyclo[C(CH2CH3)(SiH3)CHCHCHCH](g) → cyclo[C(CH2CH3)(SiH3)CHCHCHCH]*", "rev-vdW-DF2": -1.55, "r²SCAN+rVV10": -1.94, "optB88-vdW": -1.4, "RPBE": -0.16, "range": "1.78 eV, 141% of their mean size (0.54 eV without RPBE)", "signs": "agree"}, "formation_energy_eV": {"reaction": "7 CH4(g) + SiH4(g) → cyclo[C(CH2CH3)(SiH3)CHCHCHCH]* + 10 H2(g)", "rev-vdW-DF2": 5.67, "r²SCAN+rVV10": 6.22, "optB88-vdW": 5.79, "RPBE": 8.16, "range": "2.49 eV, 39% of their mean size (0.55 eV without RPBE)", "signs": "agree"}, "desorption": {"about": "Whole, by detailed balance with an ideal gas, assuming that every collision sticks with no barrier, on 15 sites a nm². It may react sooner. The adsorbate's atoms vibrate harmonically on a rigid slab, with imaginary modes and those under 50 cm⁻¹ raised to that, which understates the entropy of what is loosely bound.", "°C": [200, 300, 400], "rev-vdW-DF2_zero_point_change_on_adsorbing_eV": -0.05, "free_energy_of_adsorption_at_10_Pa_eV": {"rev-vdW-DF2": [-0.14, 0.17, 0.47], "r²SCAN+rVV10": [-0.53, -0.23, 0.07], "optB88-vdW": [0.02, 0.32, 0.62]}, "log10_rate_constant_per_s": {"rev-vdW-DF2": [2.4, 5.3, 7.3], "r²SCAN+rVV10": [-1.8, 1.8, 4.3], "optB88-vdW": [4.1, 6.6, 8.4], "range": [5.9, 4.8, 4.1]}, "unbound_at_this_structure_or_too_weakly_bound_for_a_rate_in": ["RPBE"]}, "in_rev-vdW-DF2": {"bonded": "Si to 1 Co and 1 Si; H to 1 Co; H to 1 Si; C to 1 Co (×2)", "bonds_to_the_slab_Å": {"Si9–Co(s)": [2.2], "Si9–Si(s)": [2.44], "H11–Co(s)": [1.56], "H12–Si(s)": [1.72], "C13–Co(s)": [2.16], "C15–Co(s)": [2.2]}, "own_bonds_Å": {"C1–C5": 1.53, "C5–C8": 1.55, "C8–Si9": 1.93, "Si9–H10": 1.5, "Si9–H11": 1.83, "Si9–H12": 1.74, "C8–C13": 1.53, "C13–C15": 1.43, "C15–C17": 1.46, "C8–C19": 1.51, "C17–C19": 1.35}, "bader_charge_e": -0.36, "bader_charges_e": {"C1": 0.03, "C5": 0.06, "C8": -0.58, "Si9": 1.97, "C13": -0.15, "C15": -0.13, "C17": -0.03, "C19": -0.07}, "work_function_eV": {"clean": 5.09, "with_it": 4.3}, "d_band_centre_of_the_bonded_atoms_when_clean_eV": -1.17, "largest_move_of_a_slab_atom_Å": 0.21, "wavenumbers_cm-1": "38 68 100 103 145 151 175 221 250 281 310 359 368 432 452 521 563 585 611 680 724 741 756 771 807 823 871 906 916 935 972 1007 1015 1049 1054 1068 1118 1151 1243 1250 1282 1306 1323 1344 1362 1431 1444 1452 1535 1690 2124 2914 2947 2949 3014 3016 3054 3069 3083 3109", "poses_and_their_eV_above_it_on_the_structures_mesh": [["Si to 1 Co and 1 Si; H to 1 Co; H to 1 Si; C to 1 Co (×2)", 0.0], ["Si to 1 Co and 1 Si; H to 1 Co; H to 1 Si; C to 1 Co (×2)", 0.03], ["H to 1 Co; C to 1 Si (×2); C to 1 Co (×2)", 0.09], ["C to 1 Co (×2); C to 1 Co and 1 Si (×2)", 0.35], ["C to 1 Co; C to 1 Co and 1 Si (×2); C to 1 Si", 0.4]], "structure_Å": "C1 0.00 0.00 5.20; H2 -0.84 0.54 4.75; H3 0.66 0.74 5.68; H4 -0.40 -0.66 5.99; C5 0.76 -0.82 4.16; H6 0.09 -1.57 3.70; H7 1.57 -1.39 4.67; C8 1.39 0.04 3.03; Si9 2.52 -1.11 1.97; H10 3.64 -1.58 2.84; H11 1.48 -2.56 1.59; H12 3.37 0.27 1.34; C13 0.34 0.83 2.25; H14 -0.71 0.53 2.36; C15 0.71 2.21 2.28; H16 -0.02 3.01 2.32; C17 1.98 2.32 2.98; H18 2.54 3.25 3.10; C19 2.35 1.11 3.46; H20 3.26 0.90 4.02; Co(s) 1.82 -2.10 0.14; Si(s) 2.44 0.16 -0.11; Co(s) 0.61 1.47 0.20"}, "run_times": ["a search for a fragment's poses with the learned potential PET-MAD (110 atoms): 1,320 s on 16 vCPUs (AMD EPYC).", "relaxations with a learned potential, and not DFT (110 atoms): 35 s on one shared H100.", "rev-vdW-DF2 relaxation of a slab, 6 runs (90 to 110 atoms): 25 to 467 s each on 16 vCPUs (AMD EPYC, Intel Xeon).", "rev-vdW-DF2 single point on a slab, with a search for lower electronic states, 3 runs (90 to 110 atoms): 54 to 509 s each on 16 vCPUs (AMD EPYC, Intel Xeon).", "r²SCAN+rVV10 single point on a slab, with a search for lower electronic states, 2 runs (90 to 110 atoms): 262 to 317 s each on 16 vCPUs (Intel Xeon).", "optB88-vdW single point on a slab, with a search for lower electronic states, 2 runs (90 to 110 atoms): 86 to 117 s each on 16 vCPUs (AMD EPYC, Intel Xeon).", "RPBE single point on a slab, with a search for lower electronic states, 2 runs (90 to 110 atoms): 48 to 65 s each on 16 vCPUs (AMD EPYC).", "rev-vdW-DF2 force constants of an adsorbate by finite differences in the DFT code, 4 runs (110 atoms): 551 to 884 s each on 16 vCPUs (AMD EPYC, Intel Xeon)."]}